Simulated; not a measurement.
{"film": "amorphous Sn–Zn oxide (Sn:Zn = 1:1)", "defect": "an oxygen vacancy", "series": "Oxygen vacancies in amorphous Sn–Zn oxide (Sn:Zn = 1:1), from site to site", "method": "Plane-wave PAW DFT in our DFT code, at the one k-point (¼, ¼, ¼) and at the film's own fixed lattice. r²SCAN found the structures, with the middle of a smooth cutoff at 330 eV in the searches and then at 540 eV. HSE06, DD-PBE0 and HISS are single points at those structures, at 510 eV. DD-PBE0 has 1/ε∞ = 0.263 of exact exchange, by the film's calculated ε∞, and HISS is a double range-separated hybrid. An even number of electrons was relaxed without spin, and then tested for a lower magnetic state in r²SCAN, but in the hybrids only at saddles with a narrow gap. \"HSE06, relaxed\" is no single point, but has each structure converged again in HSE06. At each charge DFT relaxed starting structures about the site, and for a full shell that stayed there a learned potential proposed more. The lowest form at the site was taken, which needn't be the lowest in the cell. Where hops were searched, it then settled, step by step, into any lower minimum that it reaches with its electrons kept, either over less than 0.2 eV or, if that minimum is no hop away, by a way no higher than its lowest hop. Values are for the settled form unless they say otherwise. A vacancy lies at that O site of the perfect film which is left over when all O are matched to those by the least movement, so it can move while trapped electrons stay on some of the same metals. An ionised one often settles at another site, and its main level then includes that move. Annealing, which wasn't done, would let an ionised one find lower sites and the glass close up further about it, and so raise its levels. Where no other start held two electrons, some moved metals or an O by 1 to 3 Å to make room for them, and how fast such a form arises is unknown. A formation energy has the Fermi level at the conduction edge, counts O from ½O₂ and H from ½H₂ at rest, and has Kumagai and Oba's correction for a charge's images. A level (q/q′) is the Fermi level at which those charges tie. Levels are counted from the same method's conduction edge in the perfect cell, with its atoms at rest, so a negative one is in the gap and a positive one in the band. That edge is at Γ, from a 2×2×2 mesh. Electrons that spread over more than a quarter of the atoms are the band's, and give no value. Atoms' shares and charges, lengths and harmonic wavenumbers are r²SCAN's. A free energy adds the ideal gas and three modes for each atom that comes or goes, and no other change in the film's vibrations or edges. To see whether the glass itself had relaxed, each full shell's form was undone, with any missing O put back in the best of up to 25 holes. A form one hop away wasn't, and may include such a gain. It's the end of one of the lowest few hops, and others may end lower. A metal counts as bonded to O and to H within 2.6 and 2.35 Å for Sn and 2.5 and 2.25 Å for Zn. A bond to O is broken or made if it passes that by 0.15 Å on both sides. Coordinates are in Å from the O, the vacant site, the H or the middle of two H.", "film's_making": "The film is modelled by 6 cubic and periodic cells of 155 atoms, with no surface and no hydrogen of their own. They're fully oxidised (Sn at +4, Zn at +2), so no cation dopes them, and they have no carriers. A learned potential cooled each from a melt, at 30 K/ps from 1,900 to 700 K, at no pressure. Its cations began mixed at random, and cells so small can't show whether they would separate. r²SCAN relaxed the cells to zero pressure, though a cube keeps a shear stress, mostly of 1 to 2 GPa, and aged them: it put a vacancy (neutral, and +2) or a proton at each O, or a hydride beside each metal atom, relaxed, undid that and relaxed again, and kept forms that were over 0.04 eV lower with no O–O or metal–metal bond. A wider search can still find lower ones. A sputtered or ALD film isn't made so, and its structure may differ.", "known_errors": "A random sample of defects was repeated, across some tens of amorphous oxides of In or Sn with various other cations. At the same structures, 34 r²SCAN levels differed in VASP by 0.03 eV, and 70 formation energies by 0.05 (root mean squares; 2 and 4% of the gap). From each method's conduction edge, 136 levels lay on average 0.53 eV higher in r²SCAN than in the RPA with G₀W₀'s edge, and 0.38 higher in HSE06 (20 and 14% of G₀W₀'s gap). DD-PBE0's and HISS's differed from the RPA's by 2 and 4% of it (root mean squares), though their gaps are 19 and 23% wider. None of those was a one-electron level, or that of a hydroxyl's own search. The following tests are of the same methods in amorphous In–Ga–Zn oxides, and not in this film. At 34 sites r²SCAN's search was repeated with twice the effort and another seed. Of their 60 forms, 49 kept their energy within 0.05 eV. Seven came out lower, by up to 0.4 eV (about 30% of r²SCAN's gap), and four higher, by up to 0.75. Forms in five compositions were relaxed again in cells eight times as large, in r²SCAN at the lower cutoff and with no new search. Some bare vacancies then gave their electrons to the band, and fell by 0.4 to 1.5 eV (30% of r²SCAN's gap or more), so the small cell can hold forms that a film wouldn't. They were all three neutral ones whose filled level lay within 0.3 eV of the conduction edge, three of 13 from there to 0.7, and seven of nine at +1 within 0.6, but none of 13 deeper forms. With electrons kept at the defect, 39 levels moved by 0.05 eV (root mean square; 4% of that gap), and 81 formation energies by 0.06, but 20 others, in which more than five atoms move over 0.5 Å, by 0.18 (15%). Where the ionised vacancy barely stays at its site, how far it settles depends on the search. ", "lab_check": "Nothing that this method gives for defects in this film has been checked against measurements. Against six measured amorphous oxides with Sn or Mg, HSE06's gaps were on average 31% too narrow, and HISS's and DD-PBE0's 12 and 15% off (root mean squares). What follows is of the same method in oxides of In, Ga and Zn alone. We found no measured thermodynamic level or formation energy of this defect in an amorphous film, so those and their trends with composition are unchecked. In crystalline ZnO, each method makes the vacancy deep, with no stable +1 charge, as is observed. Its filled level's depth there was 32% (1.0 eV) less than its absorption peak's energy in HSE06, which misses our bar of 0.8 eV, and 9 to 11% less in DD-PBE0 and HISS. With no bar set, 53 neutral vacancies' filled levels in amorphous InGaZnO₄ were compared with the mean optical depths of states in two sorts of transistor, which were put down to vacancies only by comparison with DFT. On average HSE06's were 17 and 31% too shallow, DD-PBE0's 36 and 13% too deep, and HISS's within 15%. HSE06's gap of amorphous InGaZnO₄ is 21% under measured ones, and DD-PBE0's and HISS's are 8 to 9% over.", "cell": {"atoms": "Sn31 Zn31 O93", "side_Å": 12.39, "film's_density_g/cm³": 6.2}, "site": "cell 2, site 140 (Sn3), an O that was chosen at random, apart from its cell's others", "that_O_in_the_perfect_film": {"its_metals_(and_how_many_O_each_has)": "Sn at 2.07 Å (6 O), Sn at 2.07 Å (6 O), Sn at 2.09 Å (6 O)", "Bader_charge_e": -1.29, "electron's_potential_energy_over_the_mean_at_O_eV": -0.41, "atoms_within_3.5_Å_xyz": "O 0.00 0.00 0.00; Sn -0.60 1.97 0.17; Sn 0.27 -1.55 -1.34; Sn -0.63 -0.86 1.80; O -0.80 1.26 2.08; O -0.07 -2.57 0.63; O 2.11 1.29 -1.57; O -1.69 -1.98 -1.43; O 2.35 -1.72 -0.94; O -0.81 2.35 -1.80; O 0.35 -0.32 -3.06; O -2.80 1.54 0.15; O -2.56 -1.56 1.28; O 1.10 3.13 0.25; Zn 3.22 -0.75 0.49; O 2.86 0.89 1.60; Zn 2.72 2.08 0.11; O 1.04 -1.57 2.87"}, "cell's_gap_eV": {"r²SCAN": 1.05, "HSE06": 2.16, "DD-PBE0": 2.98, "HISS": 3.07, "HSE06, relaxed": 2.27}, "calculated_static_permittivity_in_the_correction": 13.5, "charges": [{"charge": "+2", "starting_structures": "24, of which 24 went to another place or bonding", "has_settled_at_another_O_site": {"its_metals_(and_how_many_O_each_has)": "Zn at 1.89 Å (5 O), Zn at 1.94 Å (5 O), Sn at 2.00 Å (6 O)", "Bader_charge_e": -1.28, "electron's_potential_energy_over_the_mean_at_O_eV": 1.06}, "from_the_chosen_site_Å": 2.97, "film's_change": {"furthest_move": "O by 2.83 Å", "move_over_0.5_Å": "1 O", "bonds_broken": "2 Zn–O", "bonds_made": "2 Sn–O"}, "atoms_within_3.5_Å_xyz": "Zn -0.15 -1.43 1.74; Zn -1.54 0.21 -1.73; Sn 2.30 0.54 0.13; O 2.00 -0.94 -1.13; O 1.63 -0.55 1.90; O 0.06 -2.70 0.26; O -0.85 0.32 2.58; O -1.04 2.08 -1.53; O 1.53 1.96 1.33; O 0.07 0.01 -2.97; O 2.11 1.64 -1.62; Zn -0.92 -2.86 -1.48; O -3.29 -0.04 -1.04", "formation_energy_eV": {"r²SCAN": 2.3, "HSE06": 2.49, "DD-PBE0": 3.23, "HISS": 3.61, "HSE06, relaxed": 2.6}, "of_which_the_images'_correction_in_r²SCAN_eV": 0.44}, {"charge": "+1", "starting_structures": "3, of which 3 gave electrons to the conduction band", "no_form": "r²SCAN found none here, and the hybrids weren't tried."}, {"charge": "0", "starting_structures": "29, of which 6 gave electrons to the conduction band", "trapped_electrons": {"of_the_highest_filled_level": "Sn with 5 O has 13% (and gains 0.51 e), Sn with 5 O has 12% (and gains 0.50 e), Sn with 5 O has 6% (and gains 0.26 e)", "closest_of_those_metals": "Sn–Sn at 3.33 Å, against 3.26 in the perfect film"}, "film's_change": {"furthest_move": "Sn by 0.15 Å"}, "atoms_within_3.5_Å_xyz": "Sn 0.28 -1.40 -1.35; Sn -0.54 1.92 0.08; Sn -0.66 -0.90 1.86; O -0.71 1.18 2.01; O -0.05 -2.49 0.65; O -1.68 -1.85 -1.40; O 2.07 1.26 -1.58; O 2.39 -1.68 -0.94; O -0.81 2.37 -1.88; O 0.35 -0.27 -3.15; O -2.80 1.51 0.13; O -2.58 -1.60 1.28; O 1.15 3.15 0.20; O 2.85 0.89 1.59; Zn 3.27 -0.75 0.50; Zn 2.75 2.08 0.09; O 1.05 -1.58 2.92", "trapped_electrons'_Kohn–Sham_level_eV": {"r²SCAN": -0.4, "HSE06": -0.88, "DD-PBE0": -1.61, "HISS": -1.32, "HSE06, relaxed": -1.0}, "formation_energy_eV": {"r²SCAN": 4.13, "HSE06": 4.01, "DD-PBE0": 4.07, "HISS": 4.6, "HSE06, relaxed": 3.99}}], "level_(+2/0)_from_the_conduction_edge_eV": {"r²SCAN": 0.91, "HSE06": 0.76, "DD-PBE0": 0.42, "HISS": 0.5, "HSE06, relaxed": 0.7}, "stable_charge_at_the_conduction_edge,_before_any_hop": {"r²SCAN": "+2", "HSE06": "+2", "DD-PBE0": "+2", "HISS": "+2", "HSE06, relaxed": "+2"}, "those_methods_agree_on_it": true, "note_on_the_runs": "A run of rough relaxations has up to four, with the time of all and the steps of the longest.", "run_times": ["rough r²SCAN relaxations of a search, in our DFT code, 21 runs (154 to 155 atoms): 44 to 1,310 s each on 4 vCPUs (AMD EPYC, Intel Xeon).", "relaxations with a learned potential, and not DFT (154 atoms): 8 s on one shared H100.", "r²SCAN relaxation and single point, in our DFT code, 3 runs (154 to 155 atoms): 179 to 211 s each on 8 vCPUs (AMD EPYC, Intel Xeon).", "single points in HSE06, DD-PBE0, HISS, with the search for lower states, in our DFT code, 2 runs (154 atoms): 783 to 1,199 s each on 16 vCPUs (AMD EPYC, Intel Xeon).", "HSE06 relaxation and single point, in our DFT code, 2 runs (154 atoms): 448 to 481 s each on 16 vCPUs (AMD EPYC).", "the molecule O₂ in each method, in our DFT code (2 atoms): 215 s on 8 vCPUs (AMD EPYC).", "r²SCAN force constants by finite differences, in our DFT code (155 atoms): 337 s on 8 vCPUs (AMD EPYC).", "single points in HSE06, DD-PBE0, HISS, with the search for lower states, in our DFT code (155 atoms): 36 s on one H100.", "HSE06 relaxation and single point, in our DFT code (155 atoms): 21 s on one H100.", "single points in r²SCAN, HSE06, DD-PBE0, HISS, with the search for lower states, in our DFT code (155 atoms): 100 s on one H100.", "single points in HSE06, with the search for lower states, in our DFT code (155 atoms): 36 s on one H100."]}